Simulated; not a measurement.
{"formula": "La5Mg", "space_group": "R32", "property": "electric field gradients and quadrupole couplings", "method": {"name": "r²SCAN", "program": "dft", "known_error": "In our tests on 74 crystals, 83 quadrupole couplings of various elements lay typically 10% from the measured ones, and within 25% four times in five, though small ones can be far off."}, "notes": ["The gradients are for atoms at rest. Vzz is the tensor's principal value of largest size. A coupling is the size of eQVzz/h, for the isotope's tabulated quadrupole moment Q (Stone, IAEA, INDC(NDS)-0833, 2021). A site's number counts its element's sites in the structure's order."], "structure": {"cell": {"a": 6.457, "c": 17.36}, "sites": [["La", "6c", 0, 0, 0.1502], ["La", "9d", 0.6173, 0, 0], ["Mg", "3b", 0, 0, 0.5]], "relaxed_in": "r²SCAN", "starting_structure": "a calculated one from the Alexandria database"}, "values": {"sites": {"La1": {"Vzz_1e21_V_per_m2": 2.35, "asymmetry": 0.0, "Vzz_axis": "along c", "isotope": "139La", "quadrupole_coupling_size_MHz": 11.7, "highest_NQR_line_MHz": 2.51}, "La2": {"Vzz_1e21_V_per_m2": 8.39, "asymmetry": 0.06, "Vzz_axis": "at 26° to its shortest bond (to La)", "isotope": "139La", "quadrupole_coupling_size_MHz": 41.8, "highest_NQR_line_MHz": 8.95}, "Mg": {"Vzz_1e21_V_per_m2": 0.0}}}, "ground_state": {"method": "r²SCAN", "program": "dft", "energy_above_hull_meV_per_atom": 19, "magnetic_order": "none"}, "notes_on_the_results": {"notes": ["At Mg, Vzz is under 0.005 in size, and is counted as zero."]}, "run_times": {"this_property": ["r²SCAN single point with electric field gradients (6 atoms, 13×13×13 k-mesh): 17 s on 16 vCPUs (AMD EPYC).", "r²SCAN single point with electric field gradients (6 atoms, 1,024 k-points): 35 s on 4 vCPUs (AMD EPYC).", "Together these used 6.9 vCPU-minutes."]}}